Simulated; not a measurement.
{"formula": "Cs2VBr4F2", "space_group": "C2/m", "property": "electric field gradients and quadrupole couplings", "method": {"name": "r²SCAN+U+rVV10 (U = 1 eV on V)", "program": "dft", "known_error": "In our tests on 74 crystals, none a known magnet or with a U, 83 quadrupole couplings lay typically 10% from the measured ones, but small ones can be far off, and in four salts with nearly degenerate d orbitals Fe's Mössbauer splittings were mostly 1.6 to 3 times too large."}, "notes": ["The gradients are for atoms at rest. Vzz is the tensor's principal value of largest size. A coupling is the size of eQVzz/h, for the isotope's tabulated quadrupole moment Q (Stone, IAEA, INDC(NDS)-0833, 2021).", "The gradients are those of the magnetic state, whose order, uneven filling of the orbitals or slight distortion can give a site a gradient or an asymmetry that the structure's symmetry forbids. Where it makes a site's atoms differ, the largest is given. An NQR line leaves out the hyperfine field of that order, which would split it.", "The remaining notes are on the crystal's structure and ground state.", "In our tests on five chlorides and bromides, the gap in r²SCAN with a U was up to 1.5 eV too narrow. We have tested no fluoride, whose gap may be several eV too narrow.", "r²SCAN+U+rVV10 can choose the wrong magnetic order, or give one to a crystal that really has none.", "A U can give moments to a compound with one d electron that really has none, as it does the metal SrVO₃, and VO₂, whose ions really pair."], "caution": "The crystal's structure or ground state is in some doubt; see the notes after the results.", "structure": {"cell": {"a": 12.028, "b": 7.513, "c": 5.944, "beta": 102.71}, "sites": [["Cs", "4i", 0.3302, 0, 0.6609], ["V", "2a", 0, 0, 0], ["Br", "8j", 0.0945, 0.2384, 0.8101], ["F", "4i", 0.119, 0, 0.239]], "relaxed_in": "r²SCAN+U+rVV10 (U = 1 eV on V)", "starting_structure": "a calculated one from the Alexandria database"}, "values": {"sites": {"Cs": {"Vzz_1e21_V_per_m2": 4.77, "asymmetry": 0.58, "isotope": "133Cs", "quadrupole_coupling_size_MHz": 0.396, "highest_NQR_line_MHz": 0.082}, "V": {"Vzz_1e21_V_per_m2": -1.51, "asymmetry": 0.01, "isotope": "51V", "quadrupole_coupling_size_MHz": 1.9, "highest_NQR_line_MHz": 0.407}, "Br": {"Vzz_1e21_V_per_m2": 26.7, "asymmetry": 0.08, "Vzz_axis": "towards a neighbouring V", "isotope": "79Br", "quadrupole_coupling_size_MHz": 200, "highest_NQR_line_MHz": 99.9}, "F": {"Vzz_1e21_V_per_m2": 4.74, "asymmetry": 0.16}}}, "ground_state": {"method": "r²SCAN+U+rVV10", "program": "dft", "energy_above_hull_meV_per_atom": 32, "magnetic_order": "antiferromagnetic", "kind_of_order_is_decided_in_this_method": false}, "notes_on_the_results": {"notes": ["Among the atoms of Br, Vzz lies along 2 different directions.", "By Löwdin's projections, Br's p orbital along the axis of Vzz holds 1.65 electrons, and the two across it 1.85 each on average. These counts move charge from anions to cations, so they compare only between sites with like neighbours, and to about 0.03 electron. In our tests such counts followed large changes of a gradient, but not always those of about 10%.", "The remaining notes are on the crystal's structure and ground state.", "The magnetic order is undecided, since the lowest states are too close to rank with confidence.", "The electrons with a U may settle in several states, and this is the lowest that a search found in this cell."]}, "run_times": {"this_property": ["r²SCAN+U+rVV10 single point with electric field gradients (18 atoms, 120 k-points, spin-polarised): 70 s on 16 vCPUs (Intel Xeon).", "r²SCAN+U+rVV10 single point (18 atoms, 120 k-points, spin-polarised): 74 s on 16 vCPUs (Intel Xeon).", "Together these used 38 vCPU-minutes."]}}